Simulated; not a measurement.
{"formula": "LaCuOTe", "space_group": "P4/nmm", "property": "surface energy and band edges", "of": {"face": "(0 0 1)", "termination": "half a plane of Cu, with Te at 1.62 Å beneath it as cut"}, "method": {"name": "r²SCAN on a slab, with HSE06 for the band edges that are marked so", "program": "dft", "known_error": "In our tests on ten faces, ionisation energies were on average 0.4 eV off in HSE06 and 0.8 in r²SCAN, and up to 1.1 and 1.7 too low (MgO), and seven faces' affinities 0.3 and 0.4 eV off on average, and up to 0.9 and 1.2; the surface energy is untested."}, "notes": ["The band edges are the crystal's own, and leave out the face's states in the gap.", "The cut leaves half of one plane on each side, and a face that ends in a whole plane can have very different values.", "The cut breaks 22.9 Cu–Te (2.65 Å) and 11.5 Cu–Cu (2.95 Å) bonds per nm², for the two new faces together.", "The Cu–Cu pairs were taken for bonds by their distances alone. Here those atoms are at most weakly bonded to each other, so those pairs are better read as contacts.", "The slab is bare and stoichiometric. A learned potential (PET-OMat) chose its cut and starting positions, from which r²SCAN relaxed it, with its middle held. A reconstruction may have been missed.", "The remaining notes are on the crystal's structure and ground state.", "r²SCAN puts Cu's and Ag's filled d levels too high, so such a compound's gap is typically 0.6 to 1.1 eV too narrow, and can close.", "With spin–orbit coupling a gap in r²SCAN is usually too narrow, so it needn't be nearer the real one than the gap without."], "values": {"surface_energy_J_per_m2": 0.67, "ionisation_energy_eV": 4.89, "electron_affinity_eV": 3.41, "ionisation_energy_hse06_eV": 5.28, "electron_affinity_hse06_eV": 3.07, "gap_at_face_eV": 0.95, "empty_surface_states_below_conduction_bottom_eV": 0.53, "tensile_surface_stress_averaged_over_directions_N_per_m": -1.2, "outer_atoms_move_out_from_slab_middle_A": {"Cu": -0.97}}, "structure": {"origin_choice": 2, "cell": {"a": 4.178, "c": 9.376}, "sites": [["La", "2c", 0.25, 0.25, 0.3737], ["Cu", "2a", 0.75, 0.25, 0], ["O", "2b", 0.75, 0.25, 0.5], ["Te", "2c", 0.25, 0.25, 0.8266]], "relaxed_in": "r²SCAN", "starting_structure": "a calculated one from the Materials Project", "slab": {"atoms": 48, "thickness_A": 28.1, "surface_cell": {"a": 5.91, "b": 5.91, "gamma": 90.0}}}, "ground_state": {"method": "r²SCAN", "program": "dft", "energy_above_hull_meV_per_atom": 9, "magnetic_order": "none"}, "notes_on_the_results": {"notes": ["The values leave out spin–orbit coupling, which takes the crystal's gap from 1.48 to 1.32 eV, and can move both band edges."]}, "run_times": {"this_property": ["The learned potential PET-OMat, first guess at the structure, which DFT may not use (8 atoms): 8 s on 4 vCPUs (Intel Xeon).", "The learned potential PET-OMat, screening and relaxations of candidate slabs, 3 runs (at most 128 atoms): from 28 s (1 face) to 2.8 min (12 faces) on 16 vCPUs (Intel Xeon), summing to 3.8 min.", "r²SCAN relaxation in a fixed cell, 8 runs (cell with vacuum): from 21 s (48 atoms, 9 k-points, 2 steps) to 54 s (48 atoms, 8 k-points, 6 steps) on 16 vCPUs (AMD EPYC), summing to 4.2 min.", "r²SCAN single point, 12 runs: from 9 s (8 atoms, 80 k-points) to 57 s (24 atoms, 6 k-points, cell with vacuum) on 4 vCPUs, summing to 6.2 min.", "r²SCAN single point, 4 runs (cell with vacuum): from 22 s (40 atoms, 10 k-points) to 37 s (48 atoms, 25 k-points) on 16 vCPUs (AMD EPYC), summing to 1.9 min.", "r²SCAN single point with band energies, 4 runs (cell with vacuum): from 59 s (40 atoms, 10 k-points, bands at 21 k-points) to 90 s (48 atoms, 25 k-points, bands at 28 k-points) on 16 vCPUs (AMD EPYC), summing to 4.8 min.", "r²SCAN single point with band energies, 2 runs (8 atoms, bands at 1 k-point): 6 s (147 k-points) and 6 s (75 k-points) on 4 vCPUs (AMD EPYC).", "HSE06 single point with band energies (8 atoms, 147 k-points, bands at 2 k-points): 30 s on 16 vCPUs (AMD EPYC).", "HSE06 single point, 4 runs (cell with vacuum): from 8.4 min (24 atoms, 6 k-points) to 14 min (32 atoms, 9 k-points) on 16 vCPUs (AMD EPYC), summing to 44 min.", "Together these used 16 vCPU-hours.", "These runs were for 4 cuts of its faces together."]}}